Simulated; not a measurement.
{"title": "Selective deposition: H₂ [hydrogen] on what Mo(MeCp)(CO)₂(NO) [dicarbonyl(methylcyclopentadienyl)(nitrosyl)molybdenum] leaves on amorphous MoO₃ with 4.1 OH per nm² (a model of molybdenum's native oxide)", "notation": "A star marks what is bound to the surface. MeCp is methylcyclopentadienyl, CO is carbonyl and NO is nitrosyl. Where an atom is called the face's, it may be the fragment's.", "series": [{"series": "Selective deposition: H₂ [hydrogen] on what Mo(MeCp)(CO)₂(NO) [dicarbonyl(methylcyclopentadienyl)(nitrosyl)molybdenum] leaves on each surface", "what_changes": "the surface"}, {"series": "Selective deposition: H₂ [hydrogen] on what each precursor leaves on amorphous MoO₃ with 4.1 OH per nm² (a model of molybdenum's native oxide)", "what_changes": "the precursor"}, {"series": "Selective deposition: each co-reactant on what Mo(MeCp)(CO)₂(NO) [dicarbonyl(methylcyclopentadienyl)(nitrosyl)molybdenum] leaves on amorphous MoO₃ with 4.1 OH per nm² (a model of molybdenum's native oxide)", "what_changes": "the co-reactant"}], "method": {"slab": "The slab is a free film of fixed area, which a learned potential quenched from the melt, gave three split water molecules on top, and annealed. r²SCAN+rVV10 then relaxed it, and found no lower form in three anneals of 2 ps from 600 K. Its lower part is held, and its back is bare. It carries the product of the fastest first reaction that was found, Mo(MeCp)(CO)₂(NO) → Mo(MeCp)(CO)(NO)* + CO. For this record DFT relaxed all but the 43 held atoms of the slab's 123 (Mo₂₅C₇H₁₃NO₇₇), in a periodic cell of 13.00 by 13.00 Å at 120° (1.46 nm²) that is 30 Å high.", "dft": "Plane-wave PAW DFT, with a cutoff of 540 eV (around which the plane waves fade out), the Γ point alone, Gaussian smearing of 0.01 eV and a dipole correction. Each gas is one molecule in a box, at the same cutoff. Structures were converged on r²SCAN+rVV10's own forces, to 0.03 eV/Å unless a doubt says otherwise, by our optimiser, in which a learned potential only chooses the next point. Each energy is then a single point with a search for lower electronic states, magnetic ones included. The values in HSE06-D3(BJ), optB88-vdW and rev-vdW-DF2 are such single points on r²SCAN+rVV10's structures, and not those methods' own minima or saddles. ωB97M-V was run only where r²SCAN+rVV10 gives the slab a gap of over 1.2 eV in all the states concerned.", "search_for_poses": "The bound state is the lowest unreacted one that the searches for reactions met, so only places near the reacting sites were tried.", "search_for_reactions": "The sorts of reaction were chosen by rule, from the molecule's groups and the face's sites. Each was searched with the potential PET-MAD (PET-MAD-S 1.6, learned from r²SCAN without spin), with D3(BJ) added, from many docked starts at a few sites of each kind, by climbing from half-made bonds and by driving them. A second search with a learned potential proposed further paths. DFT followed the likeliest paths of the likeliest sorts, going by their tops and by how firmly their products are held. A product is its own path's, where one was joined, and a lower one may lie at another site. No barrier was searched for between the gas, the bound state and a path's own start. A lower path, or another reaction altogether, may exist.", "states": "All of these are r²SCAN+rVV10's, unless a key names another method. An atom's number is its place in the cell, and a bonded neighbour is any atom within about 1.3 times the sum of the covalent radii, which at a saddle can be a mere contact. Energies count from the surface before the step, with any arriving gas far away. An imaginary wavenumber is from DFT's curvature along a direction that the optimiser's model gave, so its size is a lower limit. Atoms' moments are Hirshfeld's. A slab's gap and edges are those of the whole thin slab at its k-points, surface states and underside included, so they aren't the material's own. Where a molecule has no bound empty level, its LUMO is a state of its box. The dipole is the whole cell's, and is positive where its positive end is on top. Positions are those of the molecule and the atoms that hold it, with the vacuum along +z."}, "known_errors": ["This method's transition states missed our check against measurements: r²SCAN+rVV10 put 18 of 19, mostly of small molecules on silicon and metals, lower against the gas than experiments do, and was off by 0.38 eV on average (76% of their mean size, or 3.7 decades in a rate at 250 °C), and rev-vdW-DF2 by 0.30 eV (59%). A second check judged r²SCAN+rVV10's mean errors by pass marks that we fixed beforehand. Its measurements are mostly of small molecules, and its desorptions mostly of weakly bound ones, near 200 K. The 55 free-energy barriers to desorption from metals were 22% off, mostly too high, which passes, but is no better than guessing one value for all (rev-vdW-DF2 was 30% off, mostly too low, and misses). Without Au and Ag r²SCAN+rVV10's error is 32%, which would miss. The 31 on bare oxides and graphite were 18% off, which passes (rev-vdW-DF2 was 29% off, and misses). The 20 prefactors of desorption were 1.5 decades off, mostly too high, which only just passes, but is no better than guessing one value for all. The 16 free-energy barriers to a first reaction on metals were 26% off, mostly too low, which misses (rev-vdW-DF2 was 26% off, mostly too low, and misses). The 14 free-energy barriers to a layer's decomposition on metals were 51% off, mostly too high, which misses, and is no better than guessing one value for all (rev-vdW-DF2 was 50% off, and misses). The worst was four times too high, in a perfect layer that left its fragments no free site, and 3 more layers gave no value. The 10 chances that a precursor reacts at a collision were 4.2 decades off, too high in 8, which misses, and is no better than guessing one value for all (rev-vdW-DF2 was 4.0 decades off, too high in 8, and misses). About half of those references are our estimates from the dose that saturates a face, whereas the calculation is for its best site. The 12 chances that H₂ or CH₄ reacts at a collision with a metal were 1.6 decades off, too high in 12, which passes (rev-vdW-DF2 was 1.0 decades off, too high in 10, and passes). The 43 full layers' densities were 27% off, which misses. On metals the outcome was right for 42 of 43 molecules that react on heating, and 18 of 27 that leave whole, which misses. Another 5 of its slowest cases hadn't ended. No rate was checked for a precursor of Mo, Ru or Hf, on a native oxide, or for any precursor on a layer.", "In r²SCAN+rVV10, 39 bound states moved by 0.02 eV on average (1% of the binding), and by 0.2 eV at most. The tops of 34 fastest reactions moved by 0.11 eV (11% of the barrier): four were lower by 0.1 to 0.5 eV, and three were higher, the worst by 0.8 and 1.2 eV. Once a slower reaction's top fell by 0.5 eV, which made it the fastest. Both searches share their potentials and their rules for sites, so they can miss the same path.", "Outside the rates, energies are electronic ones, extrapolated to no smearing, with no zero-point, thermal or entropy terms and no spin–orbit coupling. They hold for this slab and coverage, and the slab's size wasn't varied for this case.", "The face is one ideal slab, without steps, defects or impurities other than any that its description names, and it carries one such molecule in each cell.", "These are calculated steps on ideal slabs, and no forecast of whether or where a film grows, even where the methods agree. A rule that we built on such steps called 22 of 50 published cases of selective deposition rightly (44%), where always saying “no selectivity” gets 25."], "doubts": ["This is one patch of 1.5 nm² of one glass, whose sites differ from each other and from other patches'. It has a hollow about 5 Å deep. All of its Mo is Mo(VI), where a real native oxide has lower oxides and the metal beneath it, which can take or give electrons.", "The fragment is taken as given. By r²SCAN+rVV10 at 250 °C and 10 Pa it forms at 10^0.6 s⁻¹ for each site. That first reaction has doubts of its own.", "Some of these results are doubtful; see the notes after them."], "binding": {"value": {"quantity": "adsorption energy, which is negative where it binds. With its sign turned it's the barrier to desorption, if none lies in the way of adsorption", "eV": {"r²SCAN+rVV10": -0.07, "HSE06-D3(BJ)": -0.06, "optB88-vdW": -0.06, "rev-vdW-DF2": -0.01}, "agreement": "The slab's 4 methods with dispersion agree on the sign, and span 0.06 eV, about a value near zero."}, "held_by": "no bond or hydrogen bond, going by distances", "shortest_distances_Å": {"its H to the face's Mo": 3.17}, "states": {"the surface alone": {"bonded_neighbours_Å": {"Mo25": "O15 1.68, O12 1.81, O54 1.82, O83 1.84, O11 2.37"}, "bader_charges_e": {"Mo25": 2.75}, "moments_muB": {"cell": 0.0, "Mo106": 0.24, "Mo45": -0.21}, "gap_eV": {"r²SCAN+rVV10": 0.52, "HSE06-D3(BJ)": 1.2}, "band_edges_from_the_vacuum_eV": {"r²SCAN+rVV10": {"highest_filled": -5.58, "lowest_empty": -5.05}, "HSE06-D3(BJ)": {"highest_filled": -6.04, "lowest_empty": -4.84}}, "dipole_e_Å": 0.9}, "the free molecule": {"bonded_neighbours_Å": {"H124": "H125 0.74", "H125": "H124 0.74"}, "bader_charges_e": {"H124": 0.0, "H125": 0.0}, "homo_lumo_gap_eV": {"r²SCAN+rVV10": 10.91, "HSE06-D3(BJ)": 11.49}}, "the bound molecule": {"bonded_neighbours_Å": {"Mo25": "O15 1.68, O12 1.81, O54 1.82, O83 1.84, O11 2.37", "H124": "H125 0.74", "H125": "H124 0.74"}, "bader_charges_e": {"Mo25": 2.75, "H124": 0.01, "H125": 0.0, "sum over the atoms from the gas": 0.0}, "moments_muB": {"cell": 0.0, "Mo106": 0.28, "Mo45": -0.24}, "gap_eV": {"r²SCAN+rVV10": 0.51, "HSE06-D3(BJ)": 1.22}, "dipole_e_Å": 0.9}}, "vibrations": {"method": "r²SCAN+rVV10, harmonic, with imaginary wavenumbers written as negative", "moving_atoms": "H2", "zero_point_energy_less_the_reactants_eV": 0.08, "wavenumbers_per_cm": [4382, 383, 347, 287, 207, 100]}, "positions_Å": "O11 5.96 2.43 12.05; O12 6.64 2.79 14.60; O15 6.59 0.17 15.34; Mo25 6.29 1.13 14.00; O54 7.54 0.52 12.83; O83 4.53 0.74 13.63; H124 4.72 1.79 16.70; H125 4.48 2.37 16.29"}, "notes_on_the_binding": ["HSE06-D3(BJ)'s values are less sure, since the program warned of the surface alone and the bound molecule (dispersion reference change)."], "reactions": [{"sort": "scission of its H–H bond across the fragment's bond to the face", "equation": "Mo(MeCp)(CO)(NO)* + H₂ → MoH(MeCp)(CO)(NO)* + H*, with that H on an atom that held the fragment", "outcome": "DFT joined no sound path from the reactants to the product. Nor did it find a saddle near the proposed top.", "doubts": ["Some of these results are doubtful; see the notes after them."], "values": [{"quantity": "barrier, from the bound molecule to the constrained top", "eV": {"HSE06-D3(BJ)": 0.93, "optB88-vdW": 1.36, "rev-vdW-DF2": 1.29}}, {"quantity": "energy of the constrained top, from the reactants apart", "eV": {"HSE06-D3(BJ)": 0.87, "optB88-vdW": 1.3, "rev-vdW-DF2": 1.28}}, {"quantity": "reaction energy with all the products on the surface, from the reactants apart", "eV": {"r²SCAN+rVV10": -0.5, "HSE06-D3(BJ)": -0.81, "optB88-vdW": -0.03, "rev-vdW-DF2": -0.06}, "agreement": "The slab's 4 methods with dispersion agree on the sign, and span 0.78 eV, or 156% of r²SCAN+rVV10's value."}], "notes": ["HSE06-D3(BJ)'s values are less sure, since the program warned of the surface before the step, the adsorbed complex, the surface after the step and the constrained top (dispersion reference change)."], "states": [{"state": "the constrained top", "lengths_Å": {"H125–O96": 1.22, "Mo106–H124": 1.86, "H124–H125": 1.04, "Mo106–O96": 2.11}, "bonded_neighbours_Å": {"O96": "H125 1.22, Mo45 1.95, Mo106 2.11", "Mo106": "N122 1.81, H124 1.86, H125 1.95, C120 2.02, C111 2.31, C110 2.31, C112 2.38, C108 2.40, C107 2.41, O96 2.11", "H124": "Mo106 1.86", "H125": "O96 1.22, Mo106 1.95"}, "bader_charges_e": {"O96": -1.08, "Mo106": 1.77, "H124": -0.29, "H125": 0.41}, "moments_muB": {"cell": 2.0, "Mo45": 1.06, "Mo9": 0.21, "Mo37": 0.13}, "gap_eV": {"r²SCAN+rVV10": 0.48, "HSE06-D3(BJ)": 1.08}, "dipole_e_Å": 1.33}, {"state": "the surface after the step", "is": "a minimum", "energy_eV": -0.5, "lengths_Å": {"H125–O96": 0.97, "Mo106–H124": 1.85, "H124–H125": 3.05, "Mo106–O96": 2.1}, "bonded_neighbours_Å": {"O96": "H125 0.97, Mo45 2.06, Mo106 2.10", "Mo106": "N122 1.80, H124 1.85, C120 1.96, C110 2.31, C111 2.32, C108 2.37, C112 2.39, C107 2.40, O96 2.10", "H124": "C120 1.32, Mo106 1.85", "H125": "O96 0.97"}, "bader_charges_e": {"O96": -1.21, "Mo106": 1.73, "H124": -0.07, "H125": 0.62, "sum over the atoms from the gas": 0.56}, "moments_muB": {"cell": -2.0, "Mo45": -1.22, "Mo37": -0.15, "Mo9": -0.11}, "gap_eV": {"r²SCAN+rVV10": 0.5, "HSE06-D3(BJ)": 1.3}, "band_edges_from_the_vacuum_eV": {"r²SCAN+rVV10": {"highest_filled": -5.63, "lowest_empty": -5.12}, "HSE06-D3(BJ)": {"highest_filled": -6.24, "lowest_empty": -4.94}}, "dipole_e_Å": 0.83, "other_bonds_since_the_reactants": "C120–H124 formed"}], "positions_Å": {"the constrained top": "Mo45 6.99 4.64 14.76; O96 5.42 4.56 15.92; Mo106 4.75 5.21 17.81; H124 5.54 3.52 17.83; H125 5.59 3.75 16.81", "the surface after the step": "Mo45 6.99 4.63 14.74; O96 5.16 4.72 15.67; Mo106 4.75 5.18 17.68; C120 5.57 4.13 19.11; H124 5.88 3.73 17.89; H125 4.49 4.18 15.21"}, "notes_on_the_results": {"doubts": ["Its top is no saddle, but a structure on the way that stands in for one, so it's rough.", "The single point of the constrained top, whose energy is the one used, lies 0.17 eV below the run that made its structure, so the two are probably in different electronic states.", "The program warned of the electronic state or energy of the constrained top (changed spin)."]}}, {"sort": "displacement of the whole fragment from the face", "equation": "Mo(MeCp)(CO)(NO)* + H₂ → Mo(MeCp)(CO)(NO)(H₂), which leaves the face", "reacting_bonds": {"where_the_path's_search_began": "at the grafted Mo", "bonds_to_form": ["Mo106–H125"], "bonds_to_break": ["Mo106–O96"], "pairs_that_the_search_drew_together": ["Mo106–H124"], "bonds_free_to_break_or_stay": ["H124–H125"]}, "outcome": "No saddle was found. The path rose to a shallow minimum 0.32 eV above its start. So as far as it was followed, the step needs only the rise to the products apart. The rest of the way to the gas wasn't calculated. DFT relaxed another start at this site to a minimum with the by-product still adsorbed, and that gives the products on the surface. No way to it was joined.", "doubts": ["Some of these results are doubtful; see the notes after them."], "values": [{"quantity": "reaction energy with all the products on the surface, from the reactants apart", "eV": {"r²SCAN+rVV10": 0.68, "HSE06-D3(BJ)": 0.54, "optB88-vdW": 0.88, "rev-vdW-DF2": 0.86}, "agreement": "The slab's 4 methods with dispersion agree on the sign, and span 0.34 eV, or 50% of r²SCAN+rVV10's value."}, {"quantity": "reaction energy with the by-product in the gas, from the reactants apart", "eV": {"r²SCAN+rVV10": 1.85, "HSE06-D3(BJ)": 1.58, "optB88-vdW": 2.2, "rev-vdW-DF2": 1.86}, "agreement": "The slab's 4 methods with dispersion agree on the sign, and span 0.62 eV, or 34% of r²SCAN+rVV10's value."}, {"quantity": "desorption energy of the by-product, which includes the surface's relaxation afterwards, with no barrier searched for", "eV": {"r²SCAN+rVV10": 1.17, "HSE06-D3(BJ)": 1.05, "optB88-vdW": 1.32, "rev-vdW-DF2": 1.01}, "agreement": "The slab's 4 methods with dispersion agree on the sign, and span 0.31 eV, or 26% of r²SCAN+rVV10's value."}], "notes": ["HSE06-D3(BJ)'s values are less sure, since the program warned of the surface before the step, the path's end, the adsorbed complex, the surface after the step and the products together on the surface (dispersion reference change, changed order).", "optB88-vdW's values are less sure, since the program warned of the path's end (changed order)."], "states": [{"state": "the surface after the step", "is": "a minimum", "bonded_neighbours_Å": {"O96": "Mo45 1.66"}, "bader_charges_e": {"O96": -0.67}, "gap_eV": {"r²SCAN+rVV10": 2.3, "HSE06-D3(BJ)": 3.31}, "band_edges_from_the_vacuum_eV": {"r²SCAN+rVV10": {"highest_filled": -8.36, "lowest_empty": -6.06}, "HSE06-D3(BJ)": {"highest_filled": -9.15, "lowest_empty": -5.84}}, "dipole_e_Å": 0.27}, {"state": "the products together on the surface", "bonded_neighbours_Å": {"O96": "Mo45 1.67", "H124": "H125 0.91, Mo106 1.79", "H125": "H124 0.91, Mo106 1.81"}, "bader_charges_e": {"O96": -0.71, "Mo106": 1.52, "H124": -0.08, "H125": -0.05}, "gap_eV": {"r²SCAN+rVV10": 0.57, "HSE06-D3(BJ)": 1.23}, "dipole_e_Å": 0.98}], "notes_on_the_results": {"doubts": ["Another proposed path, which might be lower, came to nothing in DFT. The path has a hump, at which no saddle was found.", "The total spin changes between the reactants apart and the path's start. The crossing between the spin states wasn't calculated, and may lie higher or slow the step.", "The total spin changes between the path's start and the path's end. The crossing between the spin states wasn't calculated, and may lie higher or slow the step.", "The program warned of the electronic state or energy of the path's end (changed order).", "The relaxation of the leaving gas ran out of steps, with a largest force of 0.06 eV/Å."]}}, {"sort": "transfer of its hydrogen to the fragment's MeCp", "equation": "Mo(MeCp)(CO)(NO)* + H₂ → MoH(CO)(NO)* + MeCpH", "outcome": "DFT joined no sound path from the reactants to the product. Nor did it find a saddle near the proposed top.", "doubts": ["Some of these results are doubtful; see the notes after them."], "values": [{"quantity": "barrier, from the bound molecule to the constrained top", "eV": {"HSE06-D3(BJ)": 1.57, "optB88-vdW": 2.02, "rev-vdW-DF2": 1.96}}, {"quantity": "energy of the constrained top, from the reactants apart", "eV": {"HSE06-D3(BJ)": 1.51, "optB88-vdW": 1.96, "rev-vdW-DF2": 1.95}}, {"quantity": "reaction energy with the by-product in the gas, from the reactants apart", "eV": {"r²SCAN+rVV10": 1.96, "HSE06-D3(BJ)": 1.81, "optB88-vdW": 2.23, "rev-vdW-DF2": 2.21}, "agreement": "The slab's 4 methods with dispersion agree on the sign, and span 0.42 eV, or 21% of r²SCAN+rVV10's value."}], "notes": ["HSE06-D3(BJ)'s values are less sure, since the program warned of the surface before the step, the surface after the step and the constrained top (dispersion reference change).", "optB88-vdW's values are less sure, since the program warned of the surface after the step (changed order).", "rev-vdW-DF2's values are less sure, since the program warned of the surface after the step (changed order)."], "states": [{"state": "the constrained top", "lengths_Å": {"H125–C107": 1.31, "H124–H125": 1.31, "Mo106–C107": 2.39, "Mo106–C108": 2.38, "Mo106–C110": 2.38, "Mo106–C111": 2.46, "Mo106–C112": 2.47}, "bonded_neighbours_Å": {"Mo106": "H124 1.80, H125 1.98, N122 1.89, C120 1.96, C108 2.38, C110 2.38, C107 2.39, C111 2.46, C112 2.47, O96 2.05", "C107": "H113 1.09, H125 1.31, C112 1.47, C108 1.47, Mo106 2.39", "C108": "C110 1.40, C107 1.47, C109 1.49, Mo106 2.38", "C110": "H117 1.08, C108 1.40, C111 1.45, Mo106 2.38", "C111": "H118 1.08, C112 1.38, C110 1.45, Mo106 2.46", "C112": "H119 1.08, C111 1.38, C107 1.47, Mo106 2.47", "H124": "Mo106 1.80", "H125": "C107 1.31, Mo106 1.98"}, "bader_charges_e": {"Mo106": 1.63, "C107": -0.19, "C108": -0.1, "C110": -0.12, "C111": -0.08, "C112": -0.1, "H124": -0.17, "H125": 0.13}, "moments_muB": {"cell": -2.0, "Mo45": -0.74, "N122": -0.35, "O123": -0.29}, "gap_eV": {"r²SCAN+rVV10": 0.48, "HSE06-D3(BJ)": 1.04}, "dipole_e_Å": 1.14}, {"state": "the surface after the step", "is": "a minimum", "lengths_Å": {"Mo106–H124": 1.7}, "bonded_neighbours_Å": {"H124": "Mo106 1.70"}, "bader_charges_e": {"Mo106": 1.95, "H124": -0.2}, "moments_muB": {"cell": -2.0, "Mo45": -0.71, "Mo73": -0.48, "Mo106": -0.34}, "gap_eV": {"r²SCAN+rVV10": 0.53, "HSE06-D3(BJ)": 1.21}, "band_edges_from_the_vacuum_eV": {"r²SCAN+rVV10": {"highest_filled": -6.24, "lowest_empty": -5.71}, "HSE06-D3(BJ)": {"highest_filled": -6.73, "lowest_empty": -5.52}}, "dipole_e_Å": 0.34, "other_bonds_since_the_reactants": "O38–Mo106 and O52–Mo106 formed"}], "notes_on_the_results": {"doubts": ["Its top is no saddle, but a structure on the way that stands in for one, so it's rough.", "The single point of the surface after the step has a force of 0.10 eV/Å, where the run that made its structure had 0.02.", "The program warned of the electronic state or energy of the surface after the step (changed order)."]}}], "rates": {"about": "Rates are by transition-state theory, from each named method's energies on r²SCAN+rVV10's structures, with a value for each temperature. The spread is the range of the methods' logarithms. rev-vdW-DF2 and optB88-vdW are close kin, so their agreement shows little. Gases are ideal, with their translation, rigid rotation, symmetry number and spin. Calculated vibrations are r²SCAN+rVV10's harmonic ones, of the whole molecule and of the surface's light atoms that it engages. A small imaginary one counts as real, and any under 50 cm⁻¹ is raised to that. Estimated vibrations come from a rule of ours, which turns a gas's rigid motions into soft vibrations and is fitted to calculated ones, so their prefactors are only typical ones. On 919 calculated states, most of them outside that fit, it misses the free energy's thermal part by 12% on average (about 13-fold in a rate at 280 °C), and by far more with bulky ligands, so it's shifted to match a like calculated state where there is one. Where H₂ meets a precursor's fragment, the estimate for a top or an added product is instead the median of the like calculated ones, which misses those by 7% on average. Every site is taken to cover 0.2 nm², to match the calculated one, to ignore its neighbours and to trap each molecule that strikes it while it's empty. Desorption follows from that by detailed balance. “At once” marks a constant over kT/h, about 10¹³ s⁻¹, where this theory fails and no spread is given. A reaction's rate is how fast an unreacted site is converted for good, if that were its only reaction. A product can fall back until its by-product leaves, or until a further step uses it up, which is assumed to take a second. Only the time that a site spends unreacted is counted, so a rate can exceed that step's. The rate includes the wait for a molecule, so it can't exceed the collisions, and methods that all reach that limit may still differ on the barrier. Tunnelling, other conformers and a weakly bound molecule's free gliding are left out, so the spread isn't the whole error. These are single steps on an ideal face, and not rates of growth.", "celsius": [150, 250, 350, 450], "gas_pressure_Pa": 10, "log10_collisions_with_a_site_per_second": [5.3, 5.2, 5.2, 5.1], "the_whole_molecule": {"vibrations": "calculated", "entropy_of_adsorption_J_per_mol_K_at_250_C_and_1_bar": -87, "desorption": {"log10_rate_constant_per_second": {"r²SCAN+rVV10": ["at once", "at once", "at once", "at once"], "rev-vdW-DF2": ["at once", "at once", "at once", "at once"], "optB88-vdW": ["at once", "at once", "at once", "at once"], "HSE06-D3(BJ)": ["at once", "at once", "at once", "at once"]}}, "log10_share_of_sites_taken_if_it_did_not_react": {"r²SCAN+rVV10": [-8.6, -8.6, -8.6, -8.6], "rev-vdW-DF2": [-9.3, -9.2, -9.1, -9.0], "optB88-vdW": [-8.7, -8.7, -8.7, -8.6], "HSE06-D3(BJ)": [-8.7, -8.7, -8.6, -8.6], "spread": [0.7, 0.6, 0.5, 0.4]}}, "reactions": [{"equation": "Mo(MeCp)(CO)(NO)* + H₂ → MoH(MeCp)(CO)(NO)* + H*, with that H on an atom that held the fragment", "note": "A constrained structure stands in for its transition state, so its rate is rough. By r²SCAN+rVV10 at 350 °C its product mostly falls back, so its rate rests on the assumed further step, and would be higher if that is quicker.", "vibrations": "calculated and estimated", "over_its_transition_state_from_the_bound_molecule": {"log10_prefactor_per_second_at_250_C": 11.1, "arrhenius_activation_energy_eV_at_250_C": {"r²SCAN+rVV10": 1.03, "rev-vdW-DF2": 1.26, "optB88-vdW": 1.32, "HSE06-D3(BJ)": 0.9}, "log10_rate_constant_per_second": {"rev-vdW-DF2": [0.9, 2.3], "optB88-vdW": [-1.7], "HSE06-D3(BJ)": [2.4, 3.8, 4.8]}}, "log10_reverse_rate_constant_per_second": {"rev-vdW-DF2": [-1.6, 3.1, 4.5], "optB88-vdW": [-1.5, 1.3, 3.2, 4.5], "HSE06-D3(BJ)": [-5.6, -2.1, 2.2]}, "log10_rate_of_first_reaching_its_product_per_site_per_second": {"rev-vdW-DF2": [-13.2, -10.2, -8.1, -6.6], "optB88-vdW": [-13.4, -10.4, -8.3, -6.8], "HSE06-D3(BJ)": [-8.3, -6.2, -4.8, -3.8]}, "log10_rate_per_site_per_second_if_it_were_the_only_reaction": {"r²SCAN+rVV10": [-7.7, -7.7, -8.1], "rev-vdW-DF2": [-13.2, -11.4, -11.2, -11.1], "optB88-vdW": [-13.4, -11.5, -11.3], "HSE06-D3(BJ)": [-8.3, -6.3, -5.4, -6.0]}}, {"equation": "Mo(MeCp)(CO)(NO)* + H₂ → Mo(MeCp)(CO)(NO)(H₂), which leaves the face", "note": "Its energy rises all the way to its products, with no transition state.", "vibrations": "calculated", "desorption_of_its_by_product": {"log10_prefactor_per_second_at_250_C": 18.0, "arrhenius_activation_energy_eV_at_250_C": {"r²SCAN+rVV10": 1.06, "rev-vdW-DF2": 0.9, "optB88-vdW": 1.21, "HSE06-D3(BJ)": 0.94}, "log10_rate_constant_per_second": {"r²SCAN+rVV10": [5.3, 7.7, 9.4, 10.5], "rev-vdW-DF2": [7.3, 9.3, 10.7], "optB88-vdW": [6.3, 8.2, 9.5], "HSE06-D3(BJ)": [6.8, 9.0, 10.4, 11.4]}}, "log10_chance_that_a_colliding_molecule_reacts_before_it_leaves": {"r²SCAN+rVV10": [-19.3, -15.1, -12.3, -10.3], "rev-vdW-DF2": [-19.5, -15.3, -12.4, -10.4], "optB88-vdW": [-23.5, -18.5, -15.2, -12.8], "HSE06-D3(BJ)": [-16.1, -12.6, -10.2, -8.5], "spread": [7.4, 5.0, 4.3]}, "log10_rate_per_site_per_second_if_it_were_the_only_reaction": {"r²SCAN+rVV10": [-14.0, -7.1, -5.2], "rev-vdW-DF2": [-14.2, -10.0, -7.3, -5.3], "optB88-vdW": [-18.3, -13.3, -10.0, -7.6], "HSE06-D3(BJ)": [-10.9, -7.4, -5.0, -3.3]}}, {"equation": "Mo(MeCp)(CO)(NO)* + H₂ → MoH(CO)(NO)* + MeCpH", "note": "A constrained structure stands in for its transition state, so its rate is rough.", "vibrations": "calculated and estimated", "over_its_transition_state_from_the_bound_molecule": {"log10_prefactor_per_second_at_250_C": 11.1, "log10_rate_constant_per_second": {"rev-vdW-DF2": [-11.9, -4.5, -2.4], "optB88-vdW": [-12.5, -8.0, -5.0, -2.8], "HSE06-D3(BJ)": [-7.2, -3.7, -1.3]}}, "log10_rate_per_site_per_second_if_it_were_the_only_reaction": {"rev-vdW-DF2": [-21.2, -16.6, -13.6, -11.3], "optB88-vdW": [-21.3, -16.7, -13.6, -11.4], "HSE06-D3(BJ)": [-15.9, -12.4, -10.0, -8.2]}}]}, "notes_on_the_results": {"doubts": ["D3's coefficients for Mo switch near these structures, by a step of about 0.18 eV for each such atom, so HSE06-D3(BJ)'s values are less sure."]}, "run_times": ["r²SCAN+rVV10 relaxation, with the learned potential PET-MAD choosing the steps, 16 runs (105 to 125 atoms): 300 to 1,852 s each on 16 vCPUs (AMD EPYC, Intel Xeon).", "r²SCAN+rVV10 single point, with a search for lower electronic states, 20 runs (105 to 125 atoms): 156 to 662 s each on 16 vCPUs (AMD EPYC, Intel Xeon).", "r²SCAN+rVV10 relaxation of a molecule in the DFT code, with the learned potential PET-MAD choosing the steps, 4 runs (2 to 20 atoms): 13 to 415 s each on 8 vCPUs (AMD EPYC).", "r²SCAN+rVV10 single point of a molecule in the DFT code, with a search for lower electronic states, 3 runs (2 to 20 atoms): 18 to 74 s each on 8 vCPUs (AMD EPYC).", "search for the step's paths with the learned potential PET-MAD and D3(BJ), 3 runs (125 atoms): 2,307 to 5,899 s each on 16 vCPUs (AMD EPYC).", "first guesses at the step's saddles with the learned potential PET-MAD and D3(BJ), 3 runs (125 atoms): 283 to 304 s each on 16 vCPUs (AMD EPYC).", "searches for saddles and their ends with a learned potential, and not DFT, 9 runs (125 atoms): 4 to 157 s each on one shared H100.", "turning groups about their bonds, with no energies, 3 runs: 4 s each on 4 vCPUs (AMD EPYC).", "checks of the proposed structures with the learned potential PET-MAD and D3(BJ), 3 runs (125 atoms): 320 to 2,111 s each on 8 vCPUs (AMD EPYC).", "r²SCAN+rVV10 search for saddles and their ends in the DFT code, with the learned potential PET-MAD choosing the steps, 3 runs (125 atoms): 12,878 to 13,215 s each on 32 vCPUs (AMD EPYC).", "search for the lowest product with the learned potential PET-MAD and D3(BJ), 2 runs (125 atoms): 453 to 482 s each on 16 vCPUs (AMD EPYC).", "r²SCAN+rVV10 search near a path's top in the DFT code, with the learned potential PET-MAD choosing the steps, 3 runs (125 atoms): 1,196 to 1,248 s each on 16 vCPUs (AMD EPYC).", "rev-vdW-DF2 single point, with a search for lower electronic states, 7 runs (111 to 125 atoms): 92 to 359 s each on 16 vCPUs (AMD EPYC, Intel Xeon).", "optB88-vdW single point, with a search for lower electronic states, 7 runs (111 to 125 atoms): 84 to 206 s each on 16 vCPUs (AMD EPYC).", "HSE06-D3(BJ) single point, with a search for lower electronic states, 7 runs (111 to 125 atoms): 615 to 2,278 s each on 16 vCPUs (AMD EPYC, Intel Xeon).", "anneals by molecular dynamics, and relaxations with a learned potential, and not DFT, 3 runs (105 to 125 atoms): 12 to 26 s each on one shared H100.", "rev-vdW-DF2 single point of a molecule in the DFT code, with a search for lower electronic states, 3 runs (2 to 20 atoms): 10 to 32 s each on 8 vCPUs (AMD EPYC).", "optB88-vdW single point of a molecule in the DFT code, with a search for lower electronic states, 3 runs (2 to 20 atoms): 10 to 32 s each on 8 vCPUs (AMD EPYC).", "HSE06-D3(BJ) single point of a molecule in the DFT code, with a search for lower electronic states, 2 runs (2 to 14 atoms): 9 to 26 s each on 8 vCPUs (AMD EPYC).", "HSE06-D3(BJ) single point of a molecule in the DFT code, with a search for lower electronic states (20 atoms): 89 s on 16 vCPUs (Intel Xeon).", "rev-vdW-DF2 single points on 3 structures in the DFT code, with a search for lower electronic states (125 atoms): 346 s on 16 vCPUs (AMD EPYC).", "optB88-vdW single points on 3 structures in the DFT code, with a search for lower electronic states (125 atoms): 378 s on 16 vCPUs (AMD EPYC).", "HSE06-D3(BJ) single points on 3 structures in the DFT code, with a search for lower electronic states (125 atoms): 1,879 s on 16 vCPUs (AMD EPYC).", "r²SCAN+rVV10 force constants by finite differences in the DFT code, 12 runs (105 to 125 atoms): 114 to 4,229 s each on 16 vCPUs (AMD EPYC, Intel Xeon).", "r²SCAN+rVV10 force constants by finite differences in the DFT code, 2 runs (2 to 20 atoms): 25 to 1,093 s each on 8 vCPUs (AMD EPYC)."]}